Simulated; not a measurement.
{"material": "amorphous Al₈₈Si₁₂ oxynitride with 16% N", "nominal_atomic_percent": {"Al": 36.0, "N": 9.45, "O": 49.64, "Si": 4.91}, "how_its_cells_were_made": "The learned potential PET-MAD-S 1.6 cooled 6 melts of about 100 atoms (starting temperature 3500 to 4000 K) at 78 to 88 K/ps, with its pressure corrected to DFT's, to 45% of their starting temperature, and then to 300 K in a few ps. VASP, in r²SCAN+rVV10 without spin, then relaxed each glass's atoms and volume at 0 K. Springs kept the hot anions from pairing. So fast a quench leaves more disorder than a real glass has, and the composition may really crystallise or unmix.", "cell": "Number 1 of 6. One cell's values scatter about the glass's.", "atoms_in_the_cell": {"Al": 35, "N": 9, "O": 49, "Si": 5}, "structure": {"method": "A learned potential's quench, last relaxed in r²SCAN+rVV10 by our DFT code.", "cubic_cell_side_angstrom": 10.266, "positions_angstrom": {"Al": [[0.12, 6.42, 3.6], [5.95, 7.64, 4.87], [9.48, 9.08, 6.06], [8.46, 8.83, 3.2], [6.5, 7.99, 1.68], [3.41, 1.07, 8.01], [7.23, 4.37, 8.03], [2.7, 6.88, 8.01], [8.78, 2.92, 9.72], [8.45, 9.07, 0.1], [3.96, 8.02, 0.33], [6.01, 3.02, 3.54], [2.99, 0.66, 0.85], [2.85, 2.06, 3.04], [0.55, 4.95, 9.03], [1.48, 2.52, 9.34], [0.5, 2.32, 4.52], [7.76, 0.69, 7.82], [9.51, 3.17, 6.85], [3.01, 6.93, 4.62], [4.73, 5.58, 2.63], [5.41, 4.98, 5.66], [5.16, 10.04, 6.15], [3.95, 9.41, 3.08], [7.81, 1.04, 4.96], [2.13, 9.05, 6.64], [5.67, 10.22, 10.13], [5.69, 7.37, 8.03], [3.2, 5.14, 0.23], [1.21, 9.54, 3.57], [0.26, 1.76, 1.81], [1.8, 4.84, 6.02], [5.08, 3.0, 0.76], [4.11, 4.21, 7.94], [7.61, 1.21, 1.73]], "N": [[1.23, 3.08, 2.82], [1.61, 4.23, 0.14], [8.97, 2.15, 1.04], [7.76, 7.38, 0.49], [3.54, 4.19, 6.03], [7.75, 9.66, 1.72], [4.69, 6.27, 4.34], [10.24, 3.24, 8.57], [2.62, 0.29, 2.68]], "O": [[5.83, 8.39, 6.58], [4.99, 6.88, 1.45], [6.46, 3.87, 4.87], [7.06, 6.28, 8.41], [9.2, 10.15, 7.36], [2.96, 6.74, 9.85], [10.15, 8.2, 3.27], [5.16, 8.46, 9.36], [5.62, 4.06, 2.14], [3.63, 9.79, 7.08], [6.73, 0.68, 6.34], [2.95, 2.8, 8.33], [8.54, 4.71, 6.83], [2.67, 8.22, 3.51], [4.34, 2.48, 3.98], [4.4, 1.61, 6.5], [7.08, 1.63, 3.42], [8.41, 9.66, 4.74], [2.23, 1.86, 4.96], [9.16, 2.05, 5.46], [0.6, 3.64, 5.79], [4.35, 6.16, 7.83], [9.17, 7.38, 6.3], [7.01, 7.75, 3.4], [4.2, 0.78, 9.59], [9.67, 6.19, 9.27], [5.73, 4.09, 7.32], [4.9, 9.32, 1.46], [1.56, 8.34, 8.19], [0.11, 0.8, 3.35], [3.67, 2.27, 1.44], [1.55, 5.94, 4.62], [7.84, 2.46, 8.18], [2.81, 7.47, 6.27], [6.8, 6.27, 5.77], [1.67, 0.58, 8.44], [1.39, 1.4, 0.47], [4.54, 4.22, 9.82], [2.53, 9.24, 0.18], [1.67, 5.46, 7.71], [0.92, 9.43, 5.44], [3.08, 5.09, 2.04], [7.26, 10.07, 9.28], [9.03, 5.68, 4.37], [6.18, 1.61, 0.71], [7.8, 4.48, 9.78], [10.12, 9.36, 10.02], [0.44, 5.67, 2.09], [5.04, 9.38, 4.46]], "Si": [[1.44, 4.47, 1.86], [3.62, 2.59, 5.49], [1.28, 9.49, 9.35], [8.12, 6.17, 9.7], [8.42, 6.04, 5.8]]}}, "density": {"method": "The volume that VASP's r²SCAN+rVV10 gave after the learned potential's quench.", "known_error": "It was 4% from the measured density (root mean square) in 45 oxide glasses and dense films.", "g_per_cm3": 3.06}, "thermal_conductivity": {"method": "Calculated by the harmonic theory of Allen and Feldman, in r²SCAN+rVV10 without spin, by our plane-wave PAW DFT code. That relaxed the cell's atoms again at its volume, to 0.003 eV/Å, and found its force constants by perturbation theory, at 500 eV and Γ. They were interpolated to 4×4×4 wavevectors, with the long-ranged forces of the Born charges. A mode's diffusivity sums its couplings to the others by the heat flux, and we gave that sum's delta function a Gaussian's standard deviation of 1.6 meV, which is four spacings of the lower half of the modes. The modes have Bose–Einstein statistics, and the structure is frozen at every temperature. Anharmonicity, the long free paths of sound waves, any electrons' heat and a film's interfaces are left out.", "known_error": "It usually reads low, and it failed its check on films. For about 55 bulk oxide glasses at room temperature, it gave a median 0.8 of the measured value, and 0.65 to 1.1 for eight in ten. About a quarter of those were measured as diffusivities, which we multiplied by our own heat capacities. For 19 oxide and nitride films the median was 0.8 too, but that range was 0.5 to 1.6, and it predicted the changes between one laboratory's films no better than assuming none. In–Zn and In–Ga–Zn oxides read 0.45 to 0.75, and no oxide of Hf or Zr could be checked. Other temperatures are nearly unchecked, and the cold values can be much lower still, as Si₃N₄'s was at 100 K.", "cautions": ["Some of these results are doubtful; see the notes after them."], "at_300_k_w_per_m_k": 1.44, "along_x_y_and_z_at_300_k_w_per_m_k": [1.38, 1.42, 1.52], "by_temperature_w_per_m_k": {"100 K": 0.544, "150 K": 0.87, "200 K": 1.12, "250 K": 1.31, "300 K": 1.44, "400 K": 1.62, "500 K": 1.72, "600 K": 1.78}, "notes_on_the_results": {"cautions": ["In this cell, halving or doubling the Gaussian changes the value at 100 K by 17%."]}}, "dielectric_response": {"method": "Perturbation theory in r²SCAN+rVV10 by our DFT code, on a shifted 2×2×2 mesh, with the ions' part from the harmonic modes at Γ. One soft mode can dominate that part in a cell.", "known_error": "These weren't themselves checked against measurements. In 356 oxide cells both constants were a median 2% above those of a method in VASP, whose static constant erred by about 25% against measured oxides. That one was 1.6 to 1.8 times too high for five of nine films with much La or Zr, and only 0.4 to 0.6 of the four highest measured constants, those of Nb₂O₅, SrTa₂O₆, LaLuO₃ and a bismuth borate.", "electronic_dielectric_constant": 2.96, "static_dielectric_constant": 7.66, "mean_born_charges_e": {"Al": 2.72, "N": -2.16, "O": -1.87, "Si": 3.19}}, "run_times": ["r²SCAN+rVV10 relaxation, perturbation theory with a field and Allen–Feldman sums in our DFT code (98 atoms): 326 s on 16 vCPUs (AMD EPYC)."]}